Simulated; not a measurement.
{"formula": "Mg2PdGa3", "space_group": "Pmm2", "property": "plasma frequency and Fermi velocity", "method": {"name": "r²SCAN", "program": "The DFT code and BoltzTraP2 26.3.1", "known_error": "In our tests on 28 metals, its plasma frequencies missed the measured ones by 13% in the median and were mostly too high, most of all in the magnets Fe and FeSn, at 1.7 and 2.6 times the measured."}, "notes": ["BoltzTraP2 interpolated the bands from 2145 irreducible k-points. The sums over the Fermi surface are at 300 K, without spin–orbit coupling. The plasma frequency is Drude's, unscreened. All electrons are taken to have one mean free path λ, which isn't calculated. Correlations that make electrons heavier are left out."], "structure": {"cell": {"a": 3.182, "b": 4.341, "c": 7.568}, "sites": [["Mg", "1a", 0, 0, 0], ["Mg", "1b", 0, 0.5, 0.4568], ["Pd", "1c", 0.5, 0, 0.3112], ["Ga", "1c", 0.5, 0, 0.6421], ["Ga", "1d", 0.5, 0.5, 0.1429], ["Ga", "1d", 0.5, 0.5, 0.8113]], "relaxed_in": "r²SCAN", "starting_structure": "a calculated one from the Alexandria database"}, "values": {"plasma_frequency_eV": 6.59, "rms_fermi_velocity_1e5_m_per_s": 9.75, "resistivity_times_mean_free_path_1e-16_ohm_m2": 11.8, "lowest_plasma_frequency_eV": 5.09, "highest_plasma_frequency_eV": 8.41, "resistivity_times_mean_free_path_along_best_axis_1e-16_ohm_m2": 7.97, "resistivity_times_mean_free_path_along_worst_axis_1e-16_ohm_m2": 17.2}, "ground_state": {"method": "r²SCAN", "program": "dft", "energy_above_hull_meV_per_atom": 50, "magnetic_order": "none"}, "notes_on_the_results": {"notes": ["The plasma frequency is 8.41 eV along a, 5.81 along b and 5.09 along c, with a root mean square of 6.59. On their own k-mesh, these sums have 0.30 states per eV and atom at the Fermi level.", "The resistivity times λ is 7.97 × 10⁻¹⁶ Ω m² along a, 13.9 along b and 17.2 along c, with a harmonic mean of 11.8.", "The remaining notes are on the crystal's structure and ground state.", "The crystal lies 50 meV per atom above another structure of this formula, one from Alexandria in space group P6_3/mmc."]}, "run_times": {"this_property": ["r²SCAN single point with band energies (6 atoms, 432 k-points, bands at 135 k-points): 23 s on 4 vCPUs (Intel Xeon).", "r²SCAN single point with band energies, 6 runs (6 atoms, 432 k-points): from 8 s (bands at 336 k-points) to 59 s (bands at 2,145 k-points) on 16 vCPUs (Intel Xeon), summing to 1.9 min.", "BoltzTraP2, band interpolation and Boltzmann transport, 4 runs (6 atoms, 6 bands): from 9 s (135 irreducible k-points) to 30 s (2,145 irreducible k-points) on 4 vCPUs (AMD EPYC), summing to 61 s.", "Together these used 36 vCPU-minutes."]}}